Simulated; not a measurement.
{"formula": "Ti4MnCo5", "space_group": "P4/mmm", "property": "relaxed structure and formation energy", "method": {"name": "r²SCAN", "program": "dft", "known_error": "On magnetic metals in our tests, it missed measured formation enthalpies by 0.08 eV per atom and volumes by 2% on average. Its competing phases and elements may have used any of our builds. Put on one zero, their energies agreed within 0.13 meV per atom in nine of ten, but about one magnetic run in fifty ended in another state."}, "notes": ["A learned potential took the relaxation's first steps, and DFT finished it. No distortion of lower symmetry was looked for, except any that an order of spins or orbitals brings, so the crystal may be unstable against one.", "The hull is built from a list of measured and predicted phases of these elements, in the same method. Most of those were relaxed by a learned potential and then loosely by DFT, which in a few left the potential's cell as it was.", "In our tests the cohesive energies of 22 transition metals missed by 0.4 eV per atom on average, and a compound carries its elements' errors in proportion.", "The states at the Fermi level are averaged over about 0.1 eV.", "A label such as Ti1 counts that element's sites, in the structure's order.", "The formation energy is relative to ω-Ti (lower in r²SCAN than its usual form), antiferromagnetic δ-Mn (lower in r²SCAN than its usual form) and ferromagnetic fcc Co (lower in r²SCAN than its usual form).", "Our list of phases has no other structure of this formula, so none was compared.", "r²SCAN puts the magnetic metals Cr, Fe and Co too low in energy beside many of their compounds, so one that has been made can seem unstable, most of all where that element is among its competing phases. In our tests, the formation energies of CoSb, Co₂P, Zr₂Co, HfCo₂, FeGe, FeSi and Cr₃Si lay about 0.1 to 0.2 eV per atom above measured ones, but those of Pt's alloys with Cr or Fe (CrPt₃, FePt, FePt₃ and Fe₃Pt) lay about as far below.", "r²SCAN can give a metal moments that are too large, or that the real one lacks, and can choose the wrong order."], "structure": {"cell": {"a": 2.978, "c": 14.717}, "sites": [["Ti", "2g", 0, 0, 0.1934], ["Ti", "2g", 0, 0, 0.3978], ["Mn", "1a", 0, 0, 0], ["Co", "1d", 0.5, 0.5, 0.5], ["Co", "2h", 0.5, 0.5, 0.099], ["Co", "2h", 0.5, 0.5, 0.2973]], "relaxed_in": "r²SCAN", "before_relaxation": {"source": "a calculated one from the Alexandria database", "space_group": "P4/mmm", "cell": {"a": 2.979, "c": 14.617}, "sites": [["Ti", "2g", 0, 0, 0.1937], ["Ti", "2g", 0, 0, 0.3981], ["Mn", "1a", 0, 0, 0], ["Co", "1d", 0.5, 0.5, 0.5], ["Co", "2h", 0.5, 0.5, 0.0981], ["Co", "2h", 0.5, 0.5, 0.2956]]}}, "values": {"formation_energy_eV_per_atom": -0.388, "energy_above_hull_meV_per_atom": 19, "cohesive_energy_eV_per_atom": 4.95, "band_gap_eV": 0.0, "states_at_fermi_level_per_eV_per_atom": 0.44, "unenhanced_sommerfeld_coefficient_mJ_per_K2_per_mol_of_atoms": 1.05, "density_g_per_cm3": 6.88, "volume_Å3_per_atom": 13.05, "magnetic_order": "ferromagnetic", "kind_of_order_is_decided_in_this_method": true, "net_moment_μB_per_formula_unit": 7.79, "dimensions_of_bonding": 3, "is_polar": false, "nearest_neighbours_Å": {"Ti–Co": 2.52, "Mn–Co": 2.56}, "neighbours": {"Ti1": "8 Co (4 at 2.52 and 4 at 2.60 Å), 1 Mn at 2.85 Å and 5 Ti (4 at 2.98 and 1 at 3.01 Å)", "Ti2": "8 Co (4 at 2.57 and 4 at 2.59 Å) and 6 Ti (4 at 2.98 and 2 at 3.01 Å)", "Mn": "8 Co at 2.56 Å, 2 Ti at 2.85 Å and 4 Mn at 2.98 Å", "Co1": "8 Ti at 2.59 Å and 6 Co at 2.98 Å", "Co2": "4 Ti at 2.52 Å, 4 Mn at 2.56 Å and 6 Co (2 at 2.92 and 4 at 2.98 Å)", "Co3": "8 Ti (4 at 2.57 and 4 at 2.60 Å) and 6 Co (1 at 2.92 and 5 at 2.98 Å)"}, "lowest_mixture_of_other_formulas": [{"formula": "Ti3MnCo4", "space_group": "R-3m", "share_of_atoms": 0.8, "formation_energy_eV_per_atom": -0.407, "structure_is_from": "Alexandria"}, {"formula": "TiCo", "space_group": "Pm-3m", "share_of_atoms": 0.2, "formation_energy_eV_per_atom": -0.408, "structure_is_from": "the Materials Project"}], "energy_above_that_mixture_meV_per_atom": 19}, "notes_on_the_results": {"notes": ["The relaxed crystal is itself among the listed phases, one from Alexandria."]}, "run_times": {"relaxation_and_ground_state": ["The learned potential PET-OMat, first guess at the structure, which DFT may not use (10 atoms): 10 s on 4 vCPUs (AMD EPYC).", "r²SCAN single point, 2 runs (10 atoms, spin-polarised): 25 s (64 k-points) and 65 s (507 k-points, light settings) on 4 vCPUs (AMD EPYC).", "r²SCAN single point (20 atoms, 196 k-points, spin-polarised, light settings): 39 s on 16 vCPUs (AMD EPYC).", "r²SCAN relaxation, 3 runs (spin-polarised): from 14 s (10 atoms, 324 k-points, 5 steps) to 34 s (20 atoms, 140 k-points, 7 steps) on 16 vCPUs (AMD EPYC), summing to 62 s.", "r²SCAN single point, 14 runs (10 atoms, spin-polarised): from 19 s (400 k-points, light settings) to 58 s (507 k-points, light settings) on 4 vCPUs (AMD EPYC), summing to 6.7 min.", "r²SCAN single point, 16 runs (spin-polarised, light settings): from 15 s (20 atoms, 196 k-points) to 44 s (40 atoms, 128 k-points) on 16 vCPUs (AMD EPYC), summing to 7.0 min.", "r²SCAN single point with band energies (10 atoms, 676 k-points, bands at 175 k-points, spin-polarised): 26 s on 16 vCPUs (AMD EPYC).", "Together these used 3.0 vCPU-hours."]}}